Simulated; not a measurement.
{"formula": "Ti2VSe6", "space_group": "C2/m", "property": "one free layer's structure and bands, and the energy to peel it off the crystal", "method": {"name": "r²SCAN+rVV10", "program": "dft", "known_error": "Layers with moments or a Hubbard U are all but untested against measurement, and in our tests of r²SCAN+rVV10 on others its exfoliation energies lay within the wide scatter of measurements for three crystals and 35% under the one measurement for a fourth, and of gapless layers only graphene has been compared, whose work function it put 0.3 eV too low."}, "notes": ["The layer's values leave out spin–orbit coupling.", "The free layer keeps the order of spins that it has within the crystal, though the crystal as a whole is antiferromagnetic, and no other was tried.", "r²SCAN can give a metal moments that the real one lacks, so the layer's may be false, and so may the bands that it has with them.", "The shortest contact between the crystal's layers is Se–Se.", "The layer was relaxed with about 14 Å of vacuum between its images, keeping its symmetry, and wasn't tested for distortions or unstable vibrations. Its cell is converged to about 0.3% by its stress, with any steps made between relaxations in fixed cells.", "The space group and the ground state are the bulk crystal's, as are the sizes of the errors in the later notes, though their warnings about the method hold for the layer too.", "The remaining notes are on the crystal's structure and ground state.", "Without a U, r²SCAN+rVV10 can turn an insulating sulfide or selenide with moments into a metal, as r²SCAN did GaV₄S₈ in our tests, though most such metals had no gap in HSE06 either.", "r²SCAN+rVV10 can give a metal moments that are too large, or that the real one lacks, and can choose the wrong order."], "caution": "Some of these results are doubtful; see the notes after them.", "structure": {"free_layer": {"layer_group_in_its_standard_setting": "c2/m11", "cell": {"a": 3.479, "b": 9.224, "gamma": 100.87}, "columns": ["element", "x", "y", "height_Å", "moment_within_its_sphere_μB"], "atoms": [["Ti", 0.6642, 0.3283, -0.004, 0.09], ["Ti", 0.3358, 0.6717, 0.004, 0.09], ["V", 0.0, 0.0, 0.0, 1.35], ["Se", 0.8893, 0.7786, -1.554, -0.04], ["Se", 0.2219, 0.4438, -1.538, -0.03], ["Se", 0.5539, 0.1077, -1.533, -0.08], ["Se", 0.4461, 0.8923, 1.533, -0.08], ["Se", 0.7781, 0.5561, 1.538, -0.03], ["Se", 0.1107, 0.2214, 1.554, -0.04]], "relaxed_in": "r²SCAN+rVV10"}, "bulk_crystal": {"cell": {"a": 16.166, "b": 3.479, "c": 7.48, "beta": 108.93}, "sites": [["Ti", "4i", 0.3361, 0, 0.6713], ["V", "2a", 0, 0, 0], ["Se", "4i", 0.1649, 0, 0.0843], ["Se", "4i", 0.1681, 0, 0.5798], ["Se", "4i", 0.5001, 0, 0.7569]], "relaxed_in": "r²SCAN+rVV10", "starting_structure": "a calculated one from the Alexandria database"}}, "values": {"exfoliation_energy_meV_per_Å2": 19.9, "exfoliation_energy_meV_per_atom": 70, "exfoliation_energy_from_a_better_stacking_meV_per_Å2": 22.1, "layer_band_gap_eV": 0.0, "layer_states_at_fermi_level_per_eV_per_atom": 0.3, "layer_work_function_eV": 5.71, "layer_magnetic_order": "ferromagnetic", "layer_net_moment_μB_per_formula_unit": 1.41, "layer_thickness_between_outermost_nuclei_Å": 3.11, "layer_strain_when_freed_percent": 0.0, "layer_spacing_in_the_crystal_Å": 6.31, "shortest_contact_between_layers_Å": 3.79}, "ground_state": {"method": "r²SCAN+rVV10", "program": "dft", "energy_above_hull_meV_per_atom": 20, "magnetic_order": "antiferromagnetic", "kind_of_order_is_decided_in_this_method": false}, "notes_on_the_results": {"notes": ["By an estimate from runs of rigid layers, the crystal would gain 2.2 meV/Å² by sliding its layers to another stacking.", "The remaining notes are on the crystal's structure and ground state.", "The magnetic order is undecided, since the lowest states are too close to rank with confidence."]}, "run_times": {"this_property": ["r²SCAN+rVV10 single point, 10 runs (spin-polarised): from 18 s (9 atoms, 96 k-points, cell with vacuum) to 5.1 min (18 atoms, 576 k-points) on 16 vCPUs (AMD EPYC), summing to 33 min.", "r²SCAN+rVV10 relaxation in a fixed cell, 4 runs (9 atoms, 96 k-points, spin-polarised, cell with vacuum): from 23 s to 35 s (both of those: 4 steps) on 16 vCPUs (AMD EPYC), summing to 2.0 min.", "r²SCAN+rVV10 single point with band energies (9 atoms, 96 k-points, bands at 114 k-points, spin-polarised, cell with vacuum): 35 s on 16 vCPUs (AMD EPYC).", "Together these used 9.5 vCPU-hours."]}}